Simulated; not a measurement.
{"material": "amorphous SiO₂/largely crystalline HfO₂ with an oxide layer of 50% Ac and 50% Hg", "family": "dipole layers between amorphous silica and largely crystalline hafnia", "design": {"dopant": "Hg", "codopant": "Ac", "share": 50}, "added_cations_1e14_per_cm2": {"Ac": 3.63, "Hg": 3.63}, "method": "Learned potentials made this structure. NEP89 quenched the two films, and PET-MAD relaxed them, and then, with every mass set to 25 u, melted the middle of the stack at 5000 K, held it at 3200 K for 4.5 ps, cooled it to 1400 K in 9 ps and then to 100 K, and relaxed it. r²SCAN at 500 eV (PAW, Γ point, dipole correction) then relaxed it for up to 12 steps, towards 0.12 eV/Å. Atoms tagged 0 stayed where the potentials put them, and those tagged 2 moved as one body. The undoped stacks' and crystalline oxides' values were calculated beforehand in the DFT code, with the same PAW files. A threshold shift is the vacuum step of a blank, which is the same stack with a layer of HfO₂, less this stack's.", "check_against_measurements": "This method missed its check: for six elements, differences between mean shifts were 0.32 V off, where 0.25 was allowed and predicting no change gives 0.44. That supports a large change's direction, and not its size. The other quantities are unchecked. No measured shift was compared for Ac. No measured shift was compared for Hg.", "limits": "There is no silicon channel, gate metal or fixed charge, and the layer was put at the interface by hand. The potentials have no explicit long-range electrostatics. PET-MAD's energies favour large dipoles more than r²SCAN's do, so it probably exaggerates differences between layers. The slab's free faces can set its gap. The melt's height is fixed by an assumed volume for each oxide, which the added thickness mostly repeats.", "note": "This is one small glass. Its step scatters from glass to glass by 0.6 to 1.2 V, depending on the layer, so only the mean of many is a prediction. A state's shares are as the DFT code divides it among the atoms, and another division would give other shares.", "zero_of_the_shifts": "The blank only adds HfO₂ to HfO₂, which should shift nothing, yet its vacuum step lies 0.26 ± 0.05 V from that of the stack with no layer, for an unknown cause. So the zero of these shifts is unsure by about that much, and those from the blank were mostly more negative than the measured ones.", "r2SCAN": {"vacuum_step_hafnia_less_silica_eV": 0.799, "slab_gap_eV": 0.927, "highest_filled_state_shares": {"O": 0.96, "Si": 0.0, "Hf": 0.04, "Hg": 0.0, "Ac": 0.0}, "lowest_empty_state_shares": {"O": 0.5, "Si": 0.04, "Hf": 0.01, "Hg": 0.45, "Ac": 0.0}, "threshold_shift_V": -2.319, "largest_force_left_eV_per_angstrom": 0.129, "dopants": {"Ac": {"effective_coordination_number": 6.17, "oxygen_bond_angstrom": 2.569, "share_of_its_oxygens_on_Si": 0.22, "share_of_its_oxygens_on_Hf": 0.78}, "Hg": {"effective_coordination_number": 2.77, "oxygen_bond_angstrom": 2.151, "share_of_its_oxygens_on_Si": 0.25, "share_of_its_oxygens_on_Hf": 0.75}}, "Si_O_Si_bridges": 42, "oxygens_on_one_Si": 12, "O_O_bonds": 0}, "structure_from_the_learned_potentials": {"cell_angstrom": [10.5, 10.5, 30.0], "elements": "O Si O Si O O O Si O O Si Si O O Si Si O Si O Si O O O O O O Si O O Si Si O Si O O O O O O O O O Si O Si Si Si Si O O O O O O O O Si Si O O O O Si Si O O Si O O O O Si O O Hf O Hf O O O O O O O Hf Hf O Hf O O O O O O O O O O O Hf O Hf O O O Hf Hf O Hf O Hf O O O O Hf O O O O O Hf Hf Hf O Hf O Hf O O O O O Hf Hf O Hf Hf Hf O Hf O Hf O O O O Hg O Ac Ac O O Hg O O Ac Hg O O Ac Hg", "tags": "100110101110011100010110001110011100100000011001011110001000101100111110121121111111111222122111222222212111222122212121222111112221211222211122111111111111111111", "positions_angstrom": [[6.293, 0.525, 15.318], [8.084, 5.656, 6.877], [2.458, 1.23, 8.073], [2.502, 0.767, 12.116], [4.033, 6.235, 10.272], [4.621, 7.228, 5.782], [2.617, 3.237, 10.018], [8.967, 0.831, 7.461], [6.496, 5.765, 12.262], [6.098, 8.116, 10.82], [2.113, 3.462, 11.521], [7.81, 8.662, 7.078], [7.625, 8.585, 8.712], [8.384, 7.02, 10.835], [3.036, 6.438, 11.613], [6.675, 9.278, 9.862], [8.011, 5.58, 8.505], [2.859, 3.557, 6.044], [8.404, 7.239, 6.55], [0.519, 9.278, 17.644], [5.014, 1.647, 7.52], [7.419, 8.034, 13.162], [0.556, 3.045, 11.493], [6.356, 9.006, 6.446], [0.539, 3.223, 8.242], [4.599, 8.04, 8.245], [7.069, 1.424, 11.319], [9.199, 4.632, 10.657], [7.694, 6.82, 15.943], [5.016, 5.669, 6.196], [3.93, 6.607, 8.672], [6.269, 1.614, 12.67], [1.225, 7.395, 9.484], [2.548, 4.909, 12.062], [9.648, 1.973, 6.512], [4.716, 5.544, 7.774], [1.852, 0.526, 10.61], [10.43, 6.488, 9.229], [6.643, 5.344, 6.112], [5.637, 10.237, 9.035], [2.336, 6.854, 8.429], [2.965, 3.714, 7.655], [6.07, 1.26, 8.667], [8.454, 2.264, 11.243], [7.092, 7.264, 11.833], [10.417, 3.417, 6.723], [4.815, 8.59, 6.716], [10.267, 0.024, 12.916], [9.85, 0.458, 8.756], [10.026, 10.433, 11.298], [8.117, 3.327, 15.38], [3.778, 0.033, 12.787], [1.721, 7.173, 11.004], [3.967, 4.629, 5.449], [7.546, 1.38, 8.019], [0.984, 8.976, 9.321], [9.332, 2.657, 14.521], [3.644, 0.997, 6.931], [3.87, 9.921, 6.501], [9.304, 4.615, 6.492], [2.918, 2.342, 12.369], [1.226, 3.705, 5.74], [8.994, 5.974, 9.785], [9.489, 3.426, 11.66], [8.76, 9.914, 6.673], [3.258, 1.998, 5.684], [0.411, 10.378, 9.937], [7.372, 10.399, 10.84], [6.099, 2.074, 10.08], [3.254, 6.275, 18.598], [9.29, 1.124, 13.747], [2.073, 2.758, 8.608], [10.131, 3.113, 18.458], [3.168, 8.986, 22.729], [10.11, 3.556, 20.407], [2.706, 2.221, 18.53], [1.416, 7.871, 23.015], [0.0, 8.798, 16.208], [0.756, 0.382, 17.652], [5.371, 1.168, 18.331], [8.4, 2.592, 20.916], [8.389, 7.722, 20.812], [5.005, 7.573, 20.794], [8.77, 5.188, 20.156], [3.046, 1.443, 20.342], [6.547, 6.181, 20.493], [4.84, 2.281, 20.817], [10.166, 10.458, 24.118], [8.415, 4.056, 24.544], [4.914, 4.055, 24.551], [9.919, 8.853, 18.849], [8.418, 1.25, 24.492], [1.418, 9.31, 24.541], [5.226, 4.849, 20.034], [1.942, 4.221, 17.011], [10.408, 6.251, 18.215], [10.165, 8.986, 22.728], [8.414, 9.308, 24.543], [4.915, 6.498, 24.494], [3.167, 5.206, 24.12], [10.163, 1.208, 22.533], [3.168, 10.455, 24.12], [1.413, 6.5, 24.486], [7.014, 6.962, 18.7], [1.412, 1.251, 24.49], [10.281, 6.794, 20.225], [3.34, 8.194, 19.598], [1.369, 2.474, 20.91], [6.666, 10.456, 24.12], [3.168, 3.736, 22.729], [8.414, 2.62, 23.018], [3.068, 10.08, 20.01], [6.662, 3.737, 22.73], [3.168, 1.209, 22.538], [4.916, 9.307, 24.547], [1.042, 2.356, 17.315], [6.66, 6.46, 22.538], [1.509, 7.725, 20.774], [6.663, 8.987, 22.728], [2.328, 6.533, 15.468], [10.165, 6.458, 22.533], [8.414, 7.871, 23.017], [6.664, 5.205, 24.122], [5.211, 10.292, 16.924], [4.573, 3.177, 14.873], [7.948, 8.889, 19.114], [7.444, 0.046, 19.874], [4.909, 1.342, 14.171], [1.418, 4.058, 24.543], [3.167, 6.459, 22.536], [4.919, 1.25, 24.496], [1.316, 0.465, 13.188], [8.417, 6.497, 24.487], [1.722, 6.188, 17.376], [5.875, 7.306, 16.911], [10.167, 3.734, 22.728], [4.916, 7.869, 23.019], [1.417, 2.62, 23.016], [10.167, 5.206, 24.117], [0.919, 5.098, 20.473], [6.697, 1.845, 20.015], [3.719, 0.433, 15.674], [4.915, 2.619, 23.02], [6.664, 1.211, 22.536], [1.872, 8.37, 17.941], [0.109, 2.569, 15.507], [4.709, 8.645, 18.146], [7.115, 5.36, 14.329], [9.376, 3.73, 13.245], [4.655, 3.552, 17.777], [8.299, 9.134, 15.023], [7.112, 9.206, 17.272], [3.548, 7.198, 12.887], [5.973, 4.491, 10.463], [5.561, 5.39, 16.628], [6.973, 3.238, 18.596], [8.384, 4.773, 17.473], [3.44, 4.892, 14.829], [10.138, 9.092, 13.543], [4.956, 8.433, 15.567], [2.723, 8.766, 14.568], [3.11, 5.082, 20.623]]}, "structure_after_r2SCAN": {"cell_angstrom": [10.5, 10.5, 30.0], "elements": "O Si O Si O O O Si O O Si Si O O Si Si O Si O Si O O O O O O Si O O Si Si O Si O O O O O O O O O Si O Si Si Si Si O O O O O O O O Si Si O O O O Si Si O O Si O O O O Si O O Hf O Hf O O O O O O O Hf Hf O Hf O O O O O O O O O O O Hf O Hf O O O Hf Hf O Hf O Hf O O O O Hf O O O O O Hf Hf Hf O Hf O Hf O O O O O Hf Hf O Hf Hf Hf O Hf O Hf O O O O Hg O Ac Ac O O Hg O O Ac Hg O O Ac Hg", "tags": "100110101110011100010110001110011100100000011001011110001000101100111110121121111111111222122111222222212111222122212121222111112221211222211122111111111111111111", "positions_angstrom": [[6.185, -0.17, 15.219], [8.084, 5.656, 6.877], [2.458, 1.23, 8.073], [2.345, 0.704, 12.119], [4.043, 6.135, 10.231], [4.621, 7.228, 5.782], [2.668, 3.182, 10.01], [8.967, 0.831, 7.461], [6.275, 5.606, 12.032], [6.003, 8.046, 10.722], [2.066, 3.411, 11.484], [7.81, 8.662, 7.078], [7.625, 8.585, 8.712], [8.291, 6.964, 10.807], [3.054, 6.363, 11.572], [6.636, 9.225, 9.843], [8.011, 5.58, 8.505], [2.859, 3.557, 6.044], [8.404, 7.239, 6.55], [0.323, 8.505, 17.397], [5.014, 1.647, 7.52], [7.187, 7.775, 13.106], [0.501, 3.079, 11.341], [6.356, 9.006, 6.446], [0.539, 3.223, 8.242], [4.599, 8.04, 8.245], [7.086, 1.306, 11.379], [9.08, 4.596, 10.675], [7.358, 6.213, 15.74], [5.016, 5.669, 6.196], [3.93, 6.607, 8.672], [6.194, 1.522, 12.648], [1.23, 7.398, 9.488], [2.52, 4.851, 11.991], [9.648, 1.973, 6.512], [4.716, 5.544, 7.774], [1.701, 0.574, 10.585], [10.43, 6.488, 9.229], [6.643, 5.344, 6.112], [5.637, 10.237, 9.035], [2.336, 6.854, 8.429], [2.965, 3.714, 7.655], [6.07, 1.26, 8.667], [8.421, 2.182, 11.135], [6.93, 7.113, 11.725], [10.417, 3.417, 6.723], [4.815, 8.59, 6.716], [10.151, -0.241, 12.876], [9.85, 0.458, 8.756], [9.938, 10.145, 11.253], [7.732, 2.747, 15.119], [3.624, -0.107, 12.636], [1.742, 7.14, 10.988], [3.967, 4.629, 5.449], [7.546, 1.38, 8.019], [0.984, 8.976, 9.321], [9.068, 2.244, 14.366], [3.644, 0.997, 6.931], [3.87, 9.921, 6.501], [9.304, 4.615, 6.492], [2.757, 2.276, 12.379], [1.226, 3.705, 5.74], [8.99, 5.949, 9.787], [9.443, 3.348, 11.62], [8.76, 9.914, 6.673], [3.258, 1.998, 5.684], [0.347, 10.332, 9.939], [7.338, 10.316, 10.838], [6.074, 2.087, 10.092], [3.045, 5.586, 18.283], [9.019, 0.791, 13.519], [2.073, 2.758, 8.608], [9.861, 2.239, 18.323], [2.875, 8.072, 22.588], [9.815, 2.614, 20.29], [2.382, 1.376, 18.379], [1.123, 6.957, 22.874], [0.007, 7.684, 16.026], [0.51, -0.409, 17.058], [5.136, 0.455, 18.194], [8.11, 1.691, 20.775], [8.154, 6.866, 20.65], [4.748, 6.726, 20.666], [8.548, 4.288, 19.999], [2.75, 0.607, 20.214], [6.215, 5.339, 20.359], [4.548, 1.436, 20.677], [9.874, 9.544, 23.977], [8.122, 3.142, 24.403], [4.621, 3.141, 24.41], [9.604, 8.292, 18.488], [8.125, 0.336, 24.352], [1.126, 8.396, 24.401], [4.799, 4.074, 19.953], [1.678, 3.533, 16.896], [10.186, 5.507, 18.13], [9.873, 8.072, 22.588], [8.122, 8.394, 24.403], [4.623, 5.585, 24.353], [2.875, 4.292, 23.979], [9.87, 0.295, 22.392], [2.875, 9.541, 23.98], [1.12, 5.586, 24.346], [6.743, 6.134, 18.572], [1.119, 0.337, 24.349], [10.029, 5.85, 20.163], [3.099, 7.4, 19.468], [1.054, 1.558, 20.769], [6.374, 9.542, 23.979], [2.876, 2.822, 22.588], [8.122, 1.706, 22.877], [2.711, 9.254, 19.892], [6.369, 2.823, 22.589], [2.875, 0.295, 22.397], [4.624, 8.393, 24.406], [0.797, 1.655, 17.147], [6.368, 5.546, 22.397], [1.241, 6.827, 20.605], [6.371, 8.073, 22.587], [2.065, 5.839, 15.205], [9.873, 5.544, 22.393], [8.122, 6.957, 22.877], [6.372, 4.291, 23.981], [5.022, 9.564, 16.798], [4.441, 2.584, 14.836], [7.713, 8.083, 18.999], [7.138, -0.786, 19.726], [4.831, 0.782, 14.148], [1.126, 3.144, 24.403], [2.875, 5.545, 22.395], [4.627, 0.336, 24.355], [1.119, 0.42, 13.134], [8.125, 5.583, 24.347], [1.444, 5.559, 17.138], [5.572, 6.61, 16.844], [9.874, 2.82, 22.588], [4.623, 6.955, 22.878], [1.125, 1.706, 22.875], [9.874, 4.292, 23.976], [0.657, 4.165, 20.394], [6.386, 1.021, 19.872], [3.596, -0.133, 15.529], [4.622, 1.705, 22.88], [6.372, 0.297, 22.395], [1.684, 7.695, 17.837], [-0.242, 2.117, 15.425], [4.548, 7.978, 18.162], [6.647, 4.619, 14.416], [9.289, 3.451, 13.216], [4.322, 2.856, 17.732], [8.241, 8.482, 15.064], [6.854, 8.423, 17.147], [3.6, 7.101, 12.826], [6.0, 4.083, 10.774], [5.35, 4.662, 16.479], [6.663, 2.564, 18.567], [8.145, 4.038, 17.441], [3.245, 4.237, 14.802], [10.186, 8.85, 13.565], [4.552, 7.771, 15.611], [2.337, 8.262, 14.569], [2.746, 4.222, 20.429]]}, "run_times": ["melt and quench of 2 cells with the learned potential PET-MAD, 64 runs (162 atoms): 2,187 to 12,971 s each on 4 vCPUs (AMD EPYC, Intel Xeon).", "r²SCAN relaxation, 117 runs (162 atoms): 395 to 4,771 s each on 16 vCPUs (AMD EPYC, Intel Xeon).", "HSE06 single point (162 atoms): 1,364 s on 16 vCPUs (AMD EPYC)."]}